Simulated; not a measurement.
{"formula": "LiTbSe2", "space_group": "R-3m", "property": "point defect", "of": {"defect": "interstitial Li"}, "method": {"name": "DD-RSH-CAM supercell at one k-point, with the atoms held where r²SCAN left them after a search in PBEsol, and corrected for its size", "program": "VASP 6.6.1, with our DFT code for the band gap and the permittivities, and pydefect 0.10.1 for the correction"}, "notes": ["Charges from +1 to −1 were calculated, in a supercell of 48 atoms whose images lie 10.7 Å apart. There, at one mean-value k-point, away from Γ, VASP relaxed six defect structures with PBEsol, and then, with r²SCAN, the best at each charge that the defect held. A relaxation stops, often at its first step in the second functional, once it is predicted to gain under 4 meV more in the first or 8 meV in the second, and that gain is counted. One that runs out of steps may have up to 50 meV left. The size correction (after Kumagai and Oba) uses a static permittivity of 17 to 21 by axis.", "VASP then ran DD-RSH-CAM on two of the defect's structures and on the perfect cell, with the atoms held. Those are the states that were stable in r²SCAN or might become so, and the hybrid hasn't tested any other charge. The valence-band top is the perfect cell's highest level, moved by r²SCAN's step from its k-point to the true top, and the gap of 2.7 eV is DD-RSH-CAM's by our DFT code. The 4f electrons of Tb are held in the core, so any band edge, level or trapping that they would bring is left out. DD-RSH-CAM's share of exact exchange falls from 100% at short range to 16% at long range, which is the inverse of the crystal's electronic permittivity, and is half way between at 0.4 Å.", "Only its likeliest places were calculated, so a lower one may have been missed. Only the nearest neighbours are listed, so longer bonds may be left out.", "A shallow level's depth isn't the hybrid's own, since the model takes its mass and permittivity from the study in r²SCAN.", "The remaining notes are on the crystal's structure and ground state.", "Tb is calculated as trivalent, with its 4f electrons held in the core, so their moment and levels are left out. Its PAW file is pslibrary's, regenerated with an added f projector that was set by agreement with VASP.", "The gap in r²SCAN is typically 20 to 30% too narrow, by our tests."], "caution": "Some of these results are doubtful; see the notes after them.", "values": {"host_band_gap_eV": 2.66, "stable_charges": [1, 0], "transition_levels": [{"charges": "+1/0", "above_valence_band_eV": 2.64, "below_conduction_band_eV": 0.02, "kind": "shallow donor"}]}, "structure": {"cell": {"a": 4.074, "c": 19.484}, "sites": [["Li", "3a", 0, 0, 0], ["Tb", "3b", 0, 0, 0.5], ["Se", "6c", 0, 0, 0.2507]], "relaxed_in": "r²SCAN", "starting_structure": "a calculated one from the Materials Project"}, "ground_state": {"method": "r²SCAN", "program": "our DFT code", "energy_above_hull_meV_per_atom": 0, "magnetic_order_without_4f_moments": "none"}, "notes_on_the_results": {"notes": ["As the Fermi level rises through the gap, the defect's charge goes from +1 to 0. (+1/0) is shallow: no deeper state of its electron was found, and a hydrogen-like model with a calculated band mass of 0.43 free-electron masses binds it by roughly 0.016 eV. No negative state was found to be stable in the gap.", "Counting from the valence-band top, the study from r²SCAN's energies, in HSE06's gap of 2.3 eV, has (+1/0) shallow, about 0.016 eV from the conduction-band bottom by a hydrogen-like model.", "At a charge of +1, it has 4 Se at 2.35 to 2.52 Å and 3 Li at 2.85 Å.", "In DD-RSH-CAM some of the charge is in a band at a charge of 0, so that state is left out.", "These further numbers aren't settled. A state at a charge of 0 isn't counted, since some of the charge is in a band. If it is counted, then by DD-RSH-CAM's own states, at +1 and 0, (+1/0) lies 0.01 eV below the conduction-band bottom. The energy of so spread an electron depends on the cell. At its one k-point, the perfect crystal's lowest empty level lies 0.39 eV above the conduction-band bottom, and the electron gains up to 0.28 eV by exchange with itself.", "The remaining notes are on the crystal's structure and ground state.", "Learned potentials relaxed some other structures of this formula and put them higher, and DFT didn't calculate them, so one may still be lower."], "on_the_method": {"known_error": "This sort of defect wasn't checked systematically, but donors' levels deeper than 0.1 eV were 0.4 eV from measured ones on average, and anion vacancies' 0.2 eV."}}, "run_times": {"this_property": ["Our DFT code, r²SCAN DFPT permittivity and Born charges with their ground state (4 atoms, 108 k-points, 864-point k-mesh for the field's response in a reduced basis, 1,176-point k-mesh for the sum of the electric susceptibility): 3.5 min on 4 vCPUs (AMD EPYC).", "Our DFT code, RPA@r²SCAN dielectric matrix at one q-point with its ground state (4 atoms, 4 k-points, 838 empty bands, 150 eV screening cutoff): 10 s on 4 vCPUs (Intel Xeon).", "Our DFT code, DD-RSH-CAM single point (4 atoms, 108 k-points): 12 s on 16 vCPUs (Intel Xeon).", "Our DFT code, DD-RSH-CAM's screened stand-in single point with band energies (4 atoms, 108 k-points, bands at 1 k-point): 15 s on 16 vCPUs (Intel Xeon).", "Our DFT code, r²SCAN single point (4 atoms, 108 k-points): 7 s on 4 vCPUs (AMD EPYC).", "Our DFT code, HSE06 single point with band energies (4 atoms, 108 k-points, bands at 1 k-point): 25 s on 16 vCPUs (AMD EPYC).", "Our DFT code, r²SCAN single point with band energies (4 atoms, 196 k-points, bands at 4 k-points): 8 s on 4 vCPUs (AMD EPYC).", "Our DFT code, r²SCAN DFPT Γ-point phonons, permittivity and Born charges with their ground state (4 atoms, 108 k-points, 864-point k-mesh for the field's response in a reduced basis, 1,176-point k-mesh for the sum of the electric susceptibility): 3.1 min on 4 vCPUs (Intel Xeon 6975P-C).", "Our DFT code, r²SCAN DFPT Γ-point phonons with their ground state (4 atoms, 392 k-points): 1.7 min on 4 vCPUs (Intel Xeon 6975P-C).", "pydefect, finite-size charge corrections, 7 runs: 2 to 3 s each on 4 vCPUs, summing to 16 s.", "Its runs, timed or not, include those on the perfect crystal, and the semilocal search for the defect's structures."]}}